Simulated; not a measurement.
{"series": "Ni(dmap)* → Ni(CH3N(CH3)CHCH(CH3)O)* + H* (dmap is 1-dimethylamino-2-propoxide, C5H12NO), on the clean faces of conductors", "what_changes": "the face", "about": "These values are gathered from the members' own records, and the series may have further members that aren't given here. A pair of members is compared in the methods that have both. The methods disagree on it if two put it in opposite orders, each by more than any stated margin, and it's otherwise too close to tell if one is within that margin. Signs are counted likewise. A percentage is null where the mean size is within the margin. Agreement between methods doesn't show that they're right.", "quantities": [{"quantity": "the reaction's energy, in eV", "methods_and_checks": ["Plane-wave PAW DFT. rev-vdW-DF2 made the structures and vibrations, from starts that learned potentials proposed, and r²SCAN+rVV10, optB88-vdW and RPBE are single points on those structures. optB88-vdW is close kin to rev-vdW-DF2, so their agreement shows little, and RPBE has no dispersion, so it binds large fragments too weakly. A star marks what is adsorbed. Each fragment is alone in its cell on a clean face, where a film that grows is crowded and rough. Energies are electronic, with no zero-point energy unless they say so. Against 9 binding energies of H, O and small molecules on Ru, Rh and Ir, derived from measurements, the mean absolute error was 0.33 eV (29% of the mean size) in rev-vdW-DF2, 0.49 (43%) in r²SCAN+rVV10, 0.33 (29%) in optB88-vdW and 0.29 (25%) in RPBE. In rev-vdW-DF2, all of them were too strong. RPBE's error is mostly that of NH₃ and two alkanes, which it binds too weakly or not at all. In rev-vdW-DF2, 7 differences between them of over 0.2 eV (0.61 on average) were 25% off, and 100% had the right sign. So rev-vdW-DF2 missed our pass mark (0.2 eV and 25%, with differences under 50% off and 85% right in sign). Trends between faces are barely tested. No measured case had a halogen, a precursor or a large ligand, or was on Mo or a compound. In all 26 whole reactions that were checked against tabulated enthalpies (of metal halides, carbonyls and RuO₄), all four methods put the way from the gaseous precursor to the film too far uphill, by a mean 1.6 to 1.9 eV a molecule (47% to 57% of the mean size). Their spread doesn't show this error, and how it's shared among the steps is unknown."], "members": [{"member": "NiSi(111)", "rev-vdW-DF2": 0.21, "r²SCAN+rVV10": 0.14, "optB88-vdW": 0.22, "RPBE": 0.24}, {"member": "NiSi₂(111)", "rev-vdW-DF2": 0.45, "r²SCAN+rVV10": 0.39, "optB88-vdW": 0.45, "RPBE": 0.54}], "agreement": {"margin": 0.05, "all methods but RPBE": {"on_each_member's_sign": {"agree": 2, "disagree": 0}, "on_each_pair's_order": {"agree": 1, "disagree": 0}}, "all methods": {"on_each_member's_sign": {"agree": 2, "disagree": 0}, "on_each_pair's_order": {"agree": 1, "disagree": 0}}, "r²SCAN+rVV10 against rev-vdW-DF2": {"on_each_member's_sign": {"agree": 2, "disagree": 0}, "on_each_pair's_order": {"agree": 1, "disagree": 0}, "mean_difference": -0.065, "mean_absolute_difference_as_percent_of_the_mean_size": 19.7, "mean_absolute_difference_in_changes_between_members_as_percent_of_their_mean_size": 4.2}, "optB88-vdW against rev-vdW-DF2": {"on_each_member's_sign": {"agree": 2, "disagree": 0}, "on_each_pair's_order": {"agree": 1, "disagree": 0}, "mean_difference": 0.005, "mean_absolute_difference_as_percent_of_the_mean_size": 1.5, "mean_absolute_difference_in_changes_between_members_as_percent_of_their_mean_size": 4.2}, "RPBE against rev-vdW-DF2": {"on_each_member's_sign": {"agree": 2, "disagree": 0}, "on_each_pair's_order": {"agree": 1, "disagree": 0}, "mean_difference": 0.06, "mean_absolute_difference_as_percent_of_the_mean_size": 18.2, "mean_absolute_difference_in_changes_between_members_as_percent_of_their_mean_size": 25.0}}}, {"quantity": "the barrier, as the rise from the reactants to the highest of them, the top and the products, in eV", "methods_and_checks": ["Plane-wave PAW DFT. rev-vdW-DF2 made the structures and vibrations, from starts that learned potentials proposed, and r²SCAN+rVV10, optB88-vdW and RPBE are single points on those structures. optB88-vdW is close kin to rev-vdW-DF2, so their agreement shows little, and RPBE has no dispersion, so it binds large fragments too weakly. A star marks what is adsorbed. Each fragment is alone in its cell on a clean face, where a film that grows is crowded and rough. Energies are electronic, with no zero-point energy unless they say so. Against 15 barriers of small molecules on Ru, Rh, Ir and NiAl, derived from measurements (three are those of functionals that match molecular beams, one of them RPBE), the mean absolute error was 0.41 eV (46% of the mean size) in rev-vdW-DF2, 0.50 (55%) in r²SCAN+rVV10, 0.35 (39%) in optB88-vdW and 0.16 (18%) in RPBE. On average rev-vdW-DF2 put the 7 from the gas 0.56 eV (77%) too low, the 5 splittings on the surface 0.29 eV (31%) too low and the 3 recombinations 0.28 eV (22%) too high. In rev-vdW-DF2, 29 differences between them of over 0.2 eV (0.87 on average) were 58% off, and 86% had the right sign. So rev-vdW-DF2 missed our pass mark (0.2 eV and 25%, with differences under 50% off and 85% right in sign). RPBE met it. Trends between faces are barely tested. No measured case had a halogen, a precursor or a large ligand, or was on Mo or a silicide. In all 26 whole reactions that were checked against tabulated enthalpies (of metal halides, carbonyls and RuO₄), all four methods put the way from the gaseous precursor to the film too far uphill, by a mean 1.6 to 1.9 eV a molecule (47% to 57% of the mean size). Their spread doesn't show this error, and how it's shared among the steps is unknown."], "members": [{"member": "NiSi(111)", "rev-vdW-DF2": 1.56, "r²SCAN+rVV10": 1.57, "optB88-vdW": 1.66, "RPBE": 1.72}, {"member": "NiSi₂(111)", "rev-vdW-DF2": 1.87, "r²SCAN+rVV10": 1.95, "optB88-vdW": 1.91, "RPBE": 1.77}], "agreement": {"margin": 0.05, "all methods but RPBE": {"on_each_member's_sign": {"agree": 2, "disagree": 0}, "on_each_pair's_order": {"agree": 1, "disagree": 0}}, "all methods": {"on_each_member's_sign": {"agree": 2, "disagree": 0}, "on_each_pair's_order": {"agree": 0, "disagree": 0, "too_close_to_tell": 1}}, "r²SCAN+rVV10 against rev-vdW-DF2": {"on_each_member's_sign": {"agree": 2, "disagree": 0}, "on_each_pair's_order": {"agree": 1, "disagree": 0}, "mean_difference": 0.045, "mean_absolute_difference_as_percent_of_the_mean_size": 2.6, "mean_absolute_difference_in_changes_between_members_as_percent_of_their_mean_size": 22.6}, "optB88-vdW against rev-vdW-DF2": {"on_each_member's_sign": {"agree": 2, "disagree": 0}, "on_each_pair's_order": {"agree": 1, "disagree": 0}, "mean_difference": 0.07, "mean_absolute_difference_as_percent_of_the_mean_size": 4.1, "mean_absolute_difference_in_changes_between_members_as_percent_of_their_mean_size": 19.4}, "RPBE against rev-vdW-DF2": {"on_each_member's_sign": {"agree": 2, "disagree": 0}, "on_each_pair's_order": {"agree": 0, "disagree": 0, "too_close_to_tell": 1}, "mean_difference": 0.03, "mean_absolute_difference_as_percent_of_the_mean_size": 7.6, "mean_absolute_difference_in_changes_between_members_as_percent_of_their_mean_size": 83.9}}}]}